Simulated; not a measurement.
{"formula": "TaV4Ga3", "space_group": "Immm", "property": "orbital make-up of the electronic states", "method": {"name": "r²SCAN, with Löwdin's projections of the states", "program": "our DFT code", "known_error": "In our tests on 61 crystals, our DFT code and VASP agreed within 0.05 eV on a centre and 1 point on a share nine times in ten, but another choice of orbitals often changes a share by 10 to 60% of itself, and typically moves a centre by 0.1 eV, or by 0.3 for an early metal's d and 0.7 for a metal's p."}, "notes": ["Our DFT code projects the states on free atoms' orbitals, made orthogonal by Löwdin's method, and our own script averages over energy, so counts and shares are approximate.", "A shell's centre is the mean energy of the middle 80% of its filled states, over all its element's atoms, and its marks are the means around their 10% and 90% points. Its count includes its share of the bonds, so a formally empty shell has one too.", "Energies are from the Fermi level, and states are counted down to −17 eV. A shell may have gaps between its marks, so its centre is a mean and needn't be a level. Weight in a distant band can pull a mark far out, and the centre too.", "Densities of states are of both spins, and are converged to about 5%, except beside narrow peaks and in dips. Those at the Fermi level are averaged over about 0.1 eV, so beside a steep edge they take in its tail.", "The rest of the states lies in shells that aren't named, such as most elements' outer s, or in no orbital, as between the atoms. Most metals' empty p shells aren't projected on, so their neighbours' counts and shares take in part of that weight.", "These states are calculated without spin–orbit coupling, which would split Ta 5d."], "caution": "The crystal's structure or ground state is in some doubt; see the notes after the results.", "structure": {"cell": {"a": 3.458, "b": 4.114, "c": 16.133}, "sites": [["Ta", "2a", 0, 0, 0], ["V", "4i", 0, 0, 0.2421], ["V", "4j", 0.5, 0, 0.127], ["Ga", "2c", 0.5, 0.5, 0], ["Ga", "4j", 0.5, 0, 0.3659]], "relaxed_in": "r²SCAN", "starting_structure": "a calculated one from the Alexandria database"}, "values": {"filled_shells": {"Ta 5d": {"electrons_per_atom": 4.2, "centre_eV": -2.49, "lower_mark_eV": -6.0, "upper_mark_eV": -0.7}, "V 3d": {"electrons_per_atom": 4.0, "centre_eV": -1.55, "lower_mark_eV": -3.7, "upper_mark_eV": -0.4}, "Ga 4s": {"electrons_per_atom": 1.1, "centre_eV": -7.23, "lower_mark_eV": -9.8, "upper_mark_eV": -3.4}, "Ga 4p": {"electrons_per_atom": 2.4, "centre_eV": -3.47, "lower_mark_eV": -7.5, "upper_mark_eV": -1.1}}, "states_at_the_fermi_level_per_eV_per_atom": 0.54, "mean_states_per_eV_per_atom_in_ranges_from_the_fermi_level": {"−1.5 to 0 eV": 0.91, "−0.3 to 0 eV": 0.6, "0 to 0.3 eV": 0.52, "0 to 1.5 eV": 0.72}, "shares_at_the_fermi_level_percent": {"V 3d": 77, "Ta 5d": 10, "Ga 4p": 8, "Ga 4s": 1, "the rest": 4}, "states_at_the_fermi_level_per_eV_per_atom_of_its_element": {"Ta 5d": 0.44, "V 3d": 0.84, "Ga 4s": 0.01, "Ga 4p": 0.11}}, "ground_state": {"method": "r²SCAN", "program": "our DFT code", "energy_above_hull_meV_per_atom": 89, "magnetic_order": "antiferromagnetic"}, "notes_on_the_results": {"notes": ["Within 1.5 eV of the Fermi level the density of states, per eV and atom and averaged over about 0.1 eV, is highest (1.17) at −0.85 eV. It stays above half of that from −2.43 to −0.18 eV, which reaches beyond those 1.5 eV. Within 1.5 eV of the Fermi level it is lowest (0.47) at +0.10 eV.", "The remaining notes are on the crystal's structure and ground state.", "Only some starts reach its moments, and DFT often gives such a metal moments that the real one lacks, so this one's may not be real."]}, "run_times": {"this_property": ["Our DFT code, r²SCAN single point with density of states (16 atoms, 486 k-points, 2,890-point k-mesh for the density of states, spin-polarised): 5.9 min on 16 vCPUs (AMD EPYC)."]}}